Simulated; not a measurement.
{"formula": "Dy2S3", "space_group": "Pnma", "property": "band gap", "method": {"name": "HSE06, without phonons or spin–orbit coupling", "program": "our DFT code", "known_error": "In our tests on six semiconductors with 4f electrons in the core, HSE06's gap was narrower than the measured one, mostly an edge of absorption, by 0.35 eV on average and by up to 0.6."}, "notes": ["HSE06's band edges were sought on its k-mesh, at points where the ground state's bands lie at or near their edges, and where its own levels pointed to a narrower gap. So a place that symmetry doesn't fix is usually taken from those bands, and is only rough.", "Real 4f levels can lie within the gap, and absorb light below it.", "Coordinates of k are in the reciprocal axes of the conventional cell.", "The remaining notes are on the crystal's structure and ground state.", "A real form can lie above another if it is made at high pressure or temperature. DFT can also misrank two forms, as r²SCAN puts rutile above anatase, and hcp Co above bcc.", "Dy is calculated as trivalent, with its 4f electrons held in the core, so their moment and levels are left out. Its PAW file is pslibrary's, regenerated with an added f projector that was set by agreement with VASP."], "caution": "The crystal's structure or ground state is in some doubt; see the notes after the results.", "values": {"band_gap_eV": 1.48, "gap_type": "indirect, but nearly direct", "valence_top_at": "near k = (0.4, 0, 0)", "conduction_bottom_at": "Γ", "least_direct_gap_eV": 1.51, "least_direct_gap_at": "Γ"}, "measured": ["Measured: band gap 1.77 eV (orthorhombic)."], "structure": {"cell": {"a": 7.303, "b": 3.876, "c": 15.158}, "sites": [["Dy", "4c", 0.1392, 0.25, 0.2049], ["Dy", "4c", 0.2661, 0.25, 0.9575], ["S", "4c", 0.0105, 0.25, 0.3927], ["S", "4c", 0.1521, 0.25, 0.7816], ["S", "4c", 0.377, 0.25, 0.5679]], "relaxed_in": "r²SCAN", "starting_structure": "a measured one from the Crystallography Open Database"}, "ground_state": {"method": "r²SCAN", "program": "our DFT code", "energy_above_hull_meV_per_atom": 13, "band_gap_eV": 1.03, "magnetic_order_without_4f_moments": "none"}, "notes_on_the_results": {"notes": ["The remaining notes are on the crystal's structure and ground state.", "The crystal lies 13 meV per atom above another structure of this formula, one built by analogy with a form of Tm₂S₃, in space group Ia-3."]}, "run_times": {"this_property": ["Our DFT code, HSE06 single point with band energies (20 atoms, 32 k-points, bands at 4 k-points): 1.9 min on 32 vCPUs (AMD EPYC)."]}}